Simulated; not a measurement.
{"material": "amorphous Sc₂O₃ on GaN", "family": "amorphous insulators on GaN and silicon carbide", "design": {"channel": "GaN", "host": "Sc", "guest": null, "share": 0.3, "nitrogen": 0}, "what": "one periodic stack of amorphous Sc₂O₃ and GaN(0001), with two interfaces", "formula": "Ga120Sc44H18N120O75", "method": "Quenched from the melt with the learned potential PET-MAD, and partly relaxed in r²SCAN with the channel's inner planes held. The barriers use this stack's line-up, HSE06 edges for the channel, and dielectric-dependent PBE0 edges for the vibrating glass. The channel is two mirrored halves, whose backs are capped with hydrogen and face each other across a gap.", "check_against_measurements": {"summary": "Barriers for holes were compared with 18 photoemission values from three groups, mostly of simple oxides on GaN. A change of insulator within one group's values was 0.63 eV off, against 1.03 eV for predicting no change, but among the metal oxides alone it was hardly better than predicting no change. Barriers for electrons failed the same check (1.6 eV off, no better than no change), and oxynitrides, the interface's own dipole and the other properties are unchecked.", "properties": {"barrier for holes": {"bar": "missed, with an error in a change of 0.63 eV, where 0.5 was allowed and predicting no change gives 1.03", "least_change_taken_as_resolved": "0.65 eV"}}, "failed": {"barrier for electrons": "an error in a change of 1.63 eV, against a bar of 0.50 and 1.60 for predicting no change"}}, "caveats": ["The hybrid's gaps of these glasses can miss those of real films by about 2 eV either way. Silica's is 9.9 eV against a measured 8.9 (Afanas'ev and Stesmans, 2000), and MgO's barriers on GaN are 2.3 eV for holes and 0.1 for electrons, against a measured 1.2 and 2.8 (Supardan and colleagues, 2019)."], "caution": "Some of these results are doubtful; see the notes after them.", "quench_ps": 13.8, "barriers_ev": {"electrons": 1.403, "holes": 1.22}, "r2scan_gap_at_one_k_point_ev": 2.154, "largest_force_left_ev_angstrom": 0.395, "structure_from_learned_potential": {"lattice_angstrom": [[9.567, 5.524, 0.0], [-9.567, 5.524, 0.0], [0.0, 0.0, 44.438]], "sites_fractional": [["Ga", 0.003, 0.5092, 0.6327], ["Ga", 0.1678, 0.8408, 0.6313], ["Ga", 0.0006, 0.0079, 0.6316], ["Ga", 0.1683, 0.3411, 0.6319], ["Ga", 0.3364, 0.6752, 0.6311], ["Ga", 0.3334, 0.1738, 0.6317], ["Ga", 0.5014, 0.5076, 0.6315], ["Ga", 0.6688, 0.8393, 0.631], ["Ga", 0.5007, 0.0059, 0.6293], ["Ga", 0.6684, 0.3437, 0.6303], ["Ga", 0.8354, 0.6738, 0.632], ["Ga", 0.8375, 0.1741, 0.6298], ["N", 0.1698, 0.6749, 0.6171], ["N", 0.3335, 0.0072, 0.6168], ["N", 0.1663, 0.1738, 0.617], ["N", 0.3346, 0.5068, 0.6173], ["N", 0.5026, 0.8393, 0.6164], ["N", 0.4997, 0.3396, 0.617], ["N", 0.6687, 0.6714, 0.6169], ["N", 0.8342, 0.0055, 0.6165], ["N", 0.669, 0.1749, 0.6168], ["N", 0.8373, 0.5082, 0.6172], ["N", 0.001, 0.8403, 0.6174], ["N", 0.0036, 0.343, 0.6171], ["Ga", 0.167, 0.6676, 0.5732], ["Ga", 0.3328, 0.0008, 0.5729], ["Ga", 0.1665, 0.1676, 0.5731], ["Ga", 0.3335, 0.5006, 0.5732], ["Ga", 0.5004, 0.8336, 0.5727], ["Ga", 0.4996, 0.3339, 0.573], ["Ga", 0.6671, 0.6669, 0.573], ["Ga", 0.8335, 0.0003, 0.5728], ["Ga", 0.6672, 0.1679, 0.5728], ["Ga", 0.8345, 0.5014, 0.5732], ["Ga", 0.0, 0.8341, 0.5732], ["Ga", 0.0011, 0.3352, 0.5731], ["N", 0.0, 0.5, 0.5585], ["N", 0.1667, 0.8333, 0.5585], ["N", 0.0, 0.0, 0.5585], ["N", 0.1667, 0.3333, 0.5585], ["N", 0.3333, 0.6667, 0.5585], ["N", 0.3333, 0.1667, 0.5585], ["N", 0.5, 0.5, 0.5585], ["N", 0.6667, 0.8333, 0.5585], ["N", 0.5, 0.0, 0.5585], ["N", 0.6667, 0.3333, 0.5585], ["N", 0.8333, 0.6667, 0.5585], ["N", 0.8333, 0.1667, 0.5585], ["Ga", 0.0, 0.5, 0.5145], ["Ga", 0.1667, 0.8333, 0.5145], ["Ga", 0.0, 0.0, 0.5145], ["Ga", 0.1667, 0.3333, 0.5145], ["Ga", 0.3333, 0.6667, 0.5145], ["Ga", 0.3333, 0.1667, 0.5145], ["Ga", 0.5, 0.5, 0.5145], ["Ga", 0.6667, 0.8333, 0.5145], ["Ga", 0.5, 0.0, 0.5145], ["Ga", 0.6667, 0.3333, 0.5145], ["Ga", 0.8333, 0.6667, 0.5145], ["Ga", 0.8333, 0.1667, 0.5145], ["N", 0.1667, 0.6667, 0.5001], ["N", 0.3333, 1.0, 0.5001], ["N", 0.1667, 0.1667, 0.5001], ["N", 0.3333, 0.5, 0.5001], ["N", 0.5, 0.8333, 0.5001], ["N", 0.5, 0.3333, 0.5001], ["N", 0.6667, 0.6667, 0.5001], ["N", 0.8333, 1.0, 0.5001], ["N", 0.6667, 0.1667, 0.5001], ["N", 0.8333, 0.5, 0.5001], ["N", 0.0, 0.8333, 0.5001], ["N", 1.0, 0.3333, 0.5001], ["Ga", 0.1667, 0.6667, 0.4561], ["Ga", 0.3333, 1.0, 0.4561], ["Ga", 0.1667, 0.1667, 0.4561], ["Ga", 0.3333, 0.5, 0.4561], ["Ga", 0.5, 0.8333, 0.4561], ["Ga", 0.5, 0.3333, 0.4561], ["Ga", 0.6667, 0.6667, 0.4561], ["Ga", 0.8333, 1.0, 0.4561], ["Ga", 0.6667, 0.1667, 0.4561], ["Ga", 0.8333, 0.5, 0.4561], ["Ga", 0.0, 0.8333, 0.4561], ["Ga", 1.0, 0.3333, 0.4561], ["N", 0.0, 0.5, 0.4416], ["N", 0.1667, 0.8333, 0.4416], ["N", 0.0, 0.0, 0.4416], ["N", 0.1667, 0.3333, 0.4416], ["N", 0.3333, 0.6667, 0.4416], ["N", 0.3333, 0.1667, 0.4416], ["N", 0.5, 0.5, 0.4416], ["N", 0.6667, 0.8333, 0.4416], ["N", 0.5, 0.0, 0.4416], ["N", 0.6667, 0.3333, 0.4416], ["N", 0.8333, 0.6667, 0.4416], ["N", 0.8333, 0.1667, 0.4416], ["Ga", 0.0, 0.5, 0.3976], ["Ga", 0.1667, 0.8333, 0.3976], ["Ga", 0.0, 0.0, 0.3976], ["Ga", 0.1667, 0.3333, 0.3976], ["Ga", 0.3333, 0.6667, 0.3976], ["Ga", 0.3333, 0.1667, 0.3976], ["Ga", 0.5, 0.5, 0.3976], ["Ga", 0.6667, 0.8333, 0.3976], ["Ga", 0.5, 0.0, 0.3976], ["Ga", 0.6667, 0.3333, 0.3976], ["Ga", 0.8333, 0.6667, 0.3976], ["Ga", 0.8333, 0.1667, 0.3976], ["N", 0.1667, 0.6667, 0.3832], ["N", 0.3333, 1.0, 0.3832], ["N", 0.1667, 0.1667, 0.3832], ["N", 0.3333, 0.5, 0.3832], ["N", 0.5, 0.8333, 0.3832], ["N", 0.5, 0.3333, 0.3832], ["N", 0.6667, 0.6667, 0.3832], ["N", 0.8333, 1.0, 0.3832], ["N", 0.6667, 0.1667, 0.3832], ["N", 0.8333, 0.5, 0.3832], ["N", 0.0, 0.8333, 0.3832], ["N", 1.0, 0.3333, 0.3832], ["H", 0.3333, 1.0, 0.3602], ["H", 0.1667, 0.1667, 0.3602], ["H", 0.3333, 0.5, 0.3602], ["H", 0.5, 0.8333, 0.3602], ["H", 0.6667, 0.6667, 0.3602], ["H", 0.6667, 0.1667, 0.3602], ["H", 0.8333, 0.5, 0.3602], ["H", 0.0, 0.8333, 0.3602], ["H", 1.0, 0.3333, 0.3602], ["Ga", 0.0017, 0.4926, 0.9989], ["Ga", 0.165, 0.8235, 0.9988], ["Ga", 0.0024, 0.9931, 0.0006], ["Ga", 0.1695, 0.3265, 0.9994], ["Ga", 0.3353, 0.66, 0.9993], ["Ga", 0.3348, 0.1604, 0.0003], ["Ga", 0.5025, 0.4917, 0.9993], ["Ga", 0.6686, 0.8265, 0.9996], ["Ga", 0.5041, 0.9937, 0.9993], ["Ga", 0.6703, 0.3274, 0.9993], ["Ga", 0.8342, 0.657, 0.0003], ["Ga", 0.8355, 0.1578, 0.9993], ["N", 0.1678, 0.6588, 0.0138], ["N", 0.3355, 0.993, 0.0137], ["N", 0.1682, 0.1605, 0.0145], ["N", 0.336, 0.4927, 0.014], ["N", 0.5017, 0.8269, 0.0139], ["N", 0.5033, 0.3271, 0.0141], ["N", 0.6669, 0.6597, 0.0141], ["N", 0.834, 0.9928, 0.0144], ["N", 0.6697, 0.1607, 0.0137], ["N", 0.8365, 0.4931, 0.0145], ["N", 0.0001, 0.8258, 0.0144], ["N", 0.0015, 0.3252, 0.0138], ["Ga", 0.1667, 0.6656, 0.0578], ["Ga", 0.3336, 0.9988, 0.0579], ["Ga", 0.167, 0.1662, 0.0584], ["Ga", 0.3338, 0.499, 0.058], ["Ga", 0.5001, 0.8325, 0.058], ["Ga", 0.5007, 0.3328, 0.0582], ["Ga", 0.6666, 0.6658, 0.0581], ["Ga", 0.8333, 0.9993, 0.0583], ["Ga", 0.6671, 0.166, 0.058], ["Ga", 0.8341, 0.4991, 0.0583], ["Ga", 0.0003, 0.8323, 0.0582], ["Ga", 0.0002, 0.3324, 0.0579], ["N", 0.0, 0.5, 0.0728], ["N", 0.1667, 0.8333, 0.0728], ["N", 0.0, 0.0, 0.0728], ["N", 0.1667, 0.3333, 0.0728], ["N", 0.3333, 0.6667, 0.0728], ["N", 0.3333, 0.1667, 0.0728], ["N", 0.5, 0.5, 0.0728], ["N", 0.6667, 0.8333, 0.0728], ["N", 0.5, 0.0, 0.0728], ["N", 0.6667, 0.3333, 0.0728], ["N", 0.8333, 0.6667, 0.0728], ["N", 0.8333, 0.1667, 0.0728], ["Ga", 0.0, 0.5, 0.1169], ["Ga", 0.1667, 0.8333, 0.1169], ["Ga", 0.0, 0.0, 0.1169], ["Ga", 0.1667, 0.3333, 0.1169], ["Ga", 0.3333, 0.6667, 0.1169], ["Ga", 0.3333, 0.1667, 0.1169], ["Ga", 0.5, 0.5, 0.1169], ["Ga", 0.6667, 0.8333, 0.1169], ["Ga", 0.5, 0.0, 0.1169], ["Ga", 0.6667, 0.3333, 0.1169], ["Ga", 0.8333, 0.6667, 0.1169], ["Ga", 0.8333, 0.1667, 0.1169], ["N", 0.1667, 0.6667, 0.1313], ["N", 0.3333, 1.0, 0.1313], ["N", 0.1667, 0.1667, 0.1313], ["N", 0.3333, 0.5, 0.1313], ["N", 0.5, 0.8333, 0.1313], ["N", 0.5, 0.3333, 0.1313], ["N", 0.6667, 0.6667, 0.1313], ["N", 0.8333, 1.0, 0.1313], ["N", 0.6667, 0.1667, 0.1313], ["N", 0.8333, 0.5, 0.1313], ["N", 0.0, 0.8333, 0.1313], ["N", 1.0, 0.3333, 0.1313], ["Ga", 0.1667, 0.6667, 0.1753], ["Ga", 0.3333, 1.0, 0.1753], ["Ga", 0.1667, 0.1667, 0.1753], ["Ga", 0.3333, 0.5, 0.1753], ["Ga", 0.5, 0.8333, 0.1753], ["Ga", 0.5, 0.3333, 0.1753], ["Ga", 0.6667, 0.6667, 0.1753], ["Ga", 0.8333, 1.0, 0.1753], ["Ga", 0.6667, 0.1667, 0.1753], ["Ga", 0.8333, 0.5, 0.1753], ["Ga", 0.0, 0.8333, 0.1753], ["Ga", 1.0, 0.3333, 0.1753], ["N", 0.0, 0.5, 0.1897], ["N", 0.1667, 0.8333, 0.1897], ["N", 0.0, 0.0, 0.1897], ["N", 0.1667, 0.3333, 0.1897], ["N", 0.3333, 0.6667, 0.1897], ["N", 0.3333, 0.1667, 0.1897], ["N", 0.5, 0.5, 0.1897], ["N", 0.6667, 0.8333, 0.1897], ["N", 0.5, 0.0, 0.1897], ["N", 0.6667, 0.3333, 0.1897], ["N", 0.8333, 0.6667, 0.1897], ["N", 0.8333, 0.1667, 0.1897], ["Ga", 0.0, 0.5, 0.2338], ["Ga", 0.1667, 0.8333, 0.2338], ["Ga", 0.0, 0.0, 0.2338], ["Ga", 0.1667, 0.3333, 0.2338], ["Ga", 0.3333, 0.6667, 0.2338], ["Ga", 0.3333, 0.1667, 0.2338], ["Ga", 0.5, 0.5, 0.2338], ["Ga", 0.6667, 0.8333, 0.2338], ["Ga", 0.5, 0.0, 0.2338], ["Ga", 0.6667, 0.3333, 0.2338], ["Ga", 0.8333, 0.6667, 0.2338], ["Ga", 0.8333, 0.1667, 0.2338], ["N", 0.1667, 0.6667, 0.2482], ["N", 0.3333, 1.0, 0.2482], ["N", 0.1667, 0.1667, 0.2482], ["N", 0.3333, 0.5, 0.2482], ["N", 0.5, 0.8333, 0.2482], ["N", 0.5, 0.3333, 0.2482], ["N", 0.6667, 0.6667, 0.2482], ["N", 0.8333, 1.0, 0.2482], ["N", 0.6667, 0.1667, 0.2482], ["N", 0.8333, 0.5, 0.2482], ["N", 0.0, 0.8333, 0.2482], ["N", 1.0, 0.3333, 0.2482], ["H", 0.3333, 1.0, 0.2711], ["H", 0.1667, 0.1667, 0.2711], ["H", 0.3333, 0.5, 0.2711], ["H", 0.5, 0.8333, 0.2711], ["H", 0.6667, 0.6667, 0.2711], ["H", 0.6667, 0.1667, 0.2711], ["H", 0.8333, 0.5, 0.2711], ["H", 0.0, 0.8333, 0.2711], ["H", 1.0, 0.3333, 0.2711], ["O", 0.4992, 0.5137, 0.6736], ["O", 0.0348, 0.3733, 0.7277], ["O", 0.5178, 0.8001, 0.9052], ["O", 0.8639, 0.8581, 0.7826], ["O", 0.9938, 0.8507, 0.7224], ["O", 0.0644, 0.2312, 0.7879], ["O", 0.5399, 0.8516, 0.7861], ["O", 0.5932, 0.7265, 0.8468], ["O", 0.1567, 0.8947, 0.8448], ["Sc", 0.1123, 0.7665, 0.8852], ["Sc", 0.1776, 0.5, 0.9334], ["O", 0.311, 0.183, 0.6727], ["Sc", 0.8314, 0.0873, 0.8711], ["O", 0.4794, 0.1292, 0.8451], ["O", 0.8369, 0.9741, 0.9062], ["Sc", 0.637, 0.2729, 0.8766], ["O", 0.3172, 0.0083, 0.7239], ["Sc", 0.196, 0.3299, 0.8733], ["Sc", 0.3317, 0.3403, 0.6989], ["O", 0.027, 0.5431, 0.6737], ["O", 0.85, 0.0212, 0.7251], ["O", 0.3353, 0.4391, 0.7865], ["Sc", 0.0193, 0.1488, 0.9333], ["Sc", 0.1724, 0.7281, 0.8162], ["Sc", 0.2413, 0.2401, 0.8024], ["O", 0.3373, 0.1564, 0.9586], ["O", 0.7074, 0.1438, 0.8991], ["O", 0.14, 0.0351, 0.7853], ["O", 0.6958, 0.031, 0.8363], ["Sc", 0.8613, 0.8132, 0.936], ["O", 0.666, 0.6761, 0.7244], ["Sc", 0.5102, 0.5378, 0.8276], ["O", 0.1934, 0.7006, 0.7225], ["Sc", 0.3546, 0.7604, 0.7617], ["Sc", 0.8302, 0.3849, 0.7519], ["O", 0.882, 0.9547, 0.8432], ["O", 0.3495, 0.5386, 0.7265], ["O", 0.0253, 0.6027, 0.8478], ["Sc", 0.4861, 0.5102, 0.7562], ["O", 0.185, 0.1824, 0.9038], ["O", 0.607, 0.4285, 0.8385], ["O", 0.2443, 0.2123, 0.8455], ["Sc", 0.3851, 0.6775, 0.8719], ["O", 0.4986, 0.3853, 0.7251], ["O", 0.3191, 0.8924, 0.7873], ["Sc", 0.5823, 0.2796, 0.808], ["O", 0.512, 0.3106, 0.9042], ["O", 0.6962, 0.3386, 0.9579], ["O", 0.9936, 0.2701, 0.8508], ["Sc", 0.8323, 0.8546, 0.6998], ["O", 0.6704, 0.828, 0.6722], ["Sc", 0.9723, 0.4324, 0.8734], ["O", 0.8315, 0.7014, 0.8392], ["O", 0.8421, 0.5491, 0.7278], ["Sc", 0.8383, 0.5371, 0.8248], ["O", 0.8348, 0.1431, 0.9564], ["Sc", 0.3523, 0.3096, 0.9312], ["Sc", 0.7106, 0.8629, 0.8105], ["Sc", 0.5085, 0.649, 0.9334], ["O", 0.8099, 0.0546, 0.7828], ["O", 0.8412, 0.1872, 0.6713], ["O", 0.5108, 0.9907, 0.957], ["O", 0.7889, 0.3336, 0.8404], ["Sc", 0.9764, 0.0479, 0.7626], ["O", 0.1658, 0.6031, 0.8944], ["Sc", 0.3135, 0.0487, 0.767], ["O", 0.3365, 0.4822, 0.9082], ["O", 0.511, 0.4784, 0.9565], ["O", 0.1535, 0.1783, 0.7231], ["O", 0.7111, 0.2014, 0.7304], ["Sc", 0.9903, 0.1949, 0.7007], ["O", 0.1731, 0.8266, 0.958], ["Sc", 0.2926, 0.0804, 0.8667], ["O", 0.1751, 0.3159, 0.9571], ["Sc", 0.8165, 0.6681, 0.7658], ["O", 0.0057, 0.4667, 0.9576], ["O", 0.343, 0.6369, 0.9583], ["O", 0.9828, 0.7018, 0.7941], ["Sc", 0.7821, 0.7783, 0.8734], ["O", 0.3493, 0.7924, 0.8426], ["Sc", 0.8384, 0.3113, 0.9353], ["O", 0.1684, 0.3559, 0.6744], ["Sc", 0.3328, 0.9839, 0.9417], ["O", 0.347, 0.6907, 0.6733], ["Sc", 0.1383, 0.4216, 0.7698], ["O", 0.2827, 0.9482, 0.8985], ["O", 0.1707, 0.8555, 0.6735], ["Sc", 0.4994, 0.9686, 0.8212], ["O", 0.624, 0.6271, 0.788], ["Sc", 0.6667, 0.5075, 0.6987], ["O", 0.6696, 0.3524, 0.6722], ["O", 0.6789, 0.6525, 0.9099], ["Sc", 0.6579, 0.0211, 0.7553], ["Sc", 0.6825, 0.4829, 0.9308], ["O", 0.4967, 0.858, 0.7253], ["O", 0.3277, 0.4974, 0.8484], ["Sc", 0.1729, 0.5289, 0.6993], ["Sc", 0.0091, 0.6887, 0.7013], ["O", 0.9562, 0.7935, 0.8982], ["O", 0.6718, 0.821, 0.9572], ["O", 0.8228, 0.6438, 0.9588], ["O", 0.8377, 0.6784, 0.6742], ["Sc", 0.1633, 0.0203, 0.6995], ["O", 0.9941, 0.0158, 0.6735], ["O", 0.7361, 0.4519, 0.7825], ["O", 0.9938, 0.9887, 0.9589], ["O", 0.8138, 0.4296, 0.9002], ["O", 0.0148, 0.3167, 0.9075], ["Sc", 0.6714, 0.1837, 0.6876], ["Sc", 0.9933, 0.8752, 0.8192], ["Sc", 0.5112, 0.6994, 0.699], ["O", 0.2126, 0.6134, 0.7864], ["O", 0.5034, 0.0161, 0.6708], ["O", 0.6031, 0.1273, 0.7869], ["Sc", 0.6519, 0.9715, 0.9304], ["Sc", 0.8714, 0.2195, 0.8119], ["O", 0.4131, 0.2395, 0.7849], ["Sc", 0.3477, 0.8735, 0.6978], ["O", 0.9454, 0.385, 0.7851]]}, "structure_after_r2scan": {"lattice_angstrom": [[9.567, 5.524, 0.0], [-9.567, 5.524, 0.0], [0.0, 0.0, 44.438]], "sites_fractional": [["Ga", 0.0054, 0.5058, 0.6329], ["Ga", 0.169, 0.8373, 0.6311], ["Ga", 0.0044, 0.0063, 0.6312], ["Ga", 0.1721, 0.3388, 0.6321], ["Ga", 0.3388, 0.673, 0.6319], ["Ga", 0.3364, 0.1712, 0.6317], ["Ga", 0.504, 0.5057, 0.6318], ["Ga", 0.6694, 0.8368, 0.6319], ["Ga", 0.5024, 0.0043, 0.6298], ["Ga", 0.6708, 0.3435, 0.63], ["Ga", 0.8378, 0.6722, 0.6316], ["Ga", 0.8418, 0.1726, 0.6303], ["N", 0.1719, 0.6721, 0.6173], ["N", 0.3352, 0.0044, 0.6168], ["N", 0.1698, 0.1723, 0.6169], ["N", 0.3373, 0.5058, 0.6176], ["N", 0.5043, 0.8379, 0.6169], ["N", 0.5015, 0.3379, 0.6168], ["N", 0.6706, 0.6706, 0.617], ["N", 0.8363, 0.0032, 0.617], ["N", 0.6722, 0.1736, 0.6175], ["N", 0.8405, 0.5072, 0.617], ["N", 0.0036, 0.8389, 0.6172], ["N", 0.0069, 0.3407, 0.6172], ["Ga", 0.1674, 0.6672, 0.5734], ["Ga", 0.3331, 0.0006, 0.5729], ["Ga", 0.167, 0.1676, 0.5732], ["Ga", 0.3338, 0.5007, 0.5734], ["Ga", 0.5005, 0.8334, 0.573], ["Ga", 0.4997, 0.3339, 0.573], ["Ga", 0.6672, 0.667, 0.5732], ["Ga", 0.8335, 0.9999, 0.5731], ["Ga", 0.6676, 0.1677, 0.573], ["Ga", 0.8351, 0.5015, 0.5731], ["Ga", 0.0003, 0.834, 0.5731], ["Ga", 0.0015, 0.335, 0.5732], ["N", 0.0, 0.5, 0.5585], ["N", 0.1667, 0.8333, 0.5585], ["N", 0.0, 0.0, 0.5585], ["N", 0.1667, 0.3333, 0.5585], ["N", 0.3333, 0.6667, 0.5585], ["N", 0.3333, 0.1667, 0.5585], ["N", 0.5, 0.5, 0.5585], ["N", 0.6667, 0.8333, 0.5585], ["N", 0.5, 0.0, 0.5585], ["N", 0.6667, 0.3333, 0.5585], ["N", 0.8333, 0.6667, 0.5585], ["N", 0.8333, 0.1667, 0.5585], ["Ga", 0.0, 0.5, 0.5145], ["Ga", 0.1667, 0.8333, 0.5145], ["Ga", 0.0, 0.0, 0.5145], ["Ga", 0.1667, 0.3333, 0.5145], ["Ga", 0.3333, 0.6667, 0.5145], ["Ga", 0.3333, 0.1667, 0.5145], ["Ga", 0.5, 0.5, 0.5145], ["Ga", 0.6667, 0.8333, 0.5145], ["Ga", 0.5, 0.0, 0.5145], ["Ga", 0.6667, 0.3333, 0.5145], ["Ga", 0.8333, 0.6667, 0.5145], ["Ga", 0.8333, 0.1667, 0.5145], ["N", 0.1667, 0.6667, 0.5001], ["N", 0.3333, 1.0, 0.5001], ["N", 0.1667, 0.1667, 0.5001], ["N", 0.3333, 0.5, 0.5001], ["N", 0.5, 0.8333, 0.5001], ["N", 0.5, 0.3333, 0.5001], ["N", 0.6667, 0.6667, 0.5001], ["N", 0.8333, 1.0, 0.5001], ["N", 0.6667, 0.1667, 0.5001], ["N", 0.8333, 0.5, 0.5001], ["N", 0.0, 0.8333, 0.5001], ["N", 1.0, 0.3333, 0.5001], ["Ga", 0.1667, 0.6667, 0.4561], ["Ga", 0.3333, 1.0, 0.4561], ["Ga", 0.1667, 0.1667, 0.4561], ["Ga", 0.3333, 0.5, 0.4561], ["Ga", 0.5, 0.8333, 0.4561], ["Ga", 0.5, 0.3333, 0.4561], ["Ga", 0.6667, 0.6667, 0.4561], ["Ga", 0.8333, 1.0, 0.4561], ["Ga", 0.6667, 0.1667, 0.4561], ["Ga", 0.8333, 0.5, 0.4561], ["Ga", 0.0, 0.8333, 0.4561], ["Ga", 1.0, 0.3333, 0.4561], ["N", 0.0, 0.5, 0.4416], ["N", 0.1667, 0.8333, 0.4416], ["N", 0.0, 0.0, 0.4416], ["N", 0.1667, 0.3333, 0.4416], ["N", 0.3333, 0.6667, 0.4416], ["N", 0.3333, 0.1667, 0.4416], ["N", 0.5, 0.5, 0.4416], ["N", 0.6667, 0.8333, 0.4416], ["N", 0.5, 0.0, 0.4416], ["N", 0.6667, 0.3333, 0.4416], ["N", 0.8333, 0.6667, 0.4416], ["N", 0.8333, 0.1667, 0.4416], ["Ga", 0.0, 0.5, 0.3976], ["Ga", 0.1667, 0.8333, 0.3976], ["Ga", 0.0, 0.0, 0.3976], ["Ga", 0.1667, 0.3333, 0.3976], ["Ga", 0.3333, 0.6667, 0.3976], ["Ga", 0.3333, 0.1667, 0.3976], ["Ga", 0.5, 0.5, 0.3976], ["Ga", 0.6667, 0.8333, 0.3976], ["Ga", 0.5, 0.0, 0.3976], ["Ga", 0.6667, 0.3333, 0.3976], ["Ga", 0.8333, 0.6667, 0.3976], ["Ga", 0.8333, 0.1667, 0.3976], ["N", 0.1667, 0.6667, 0.3832], ["N", 0.3333, 1.0, 0.3832], ["N", 0.1667, 0.1667, 0.3832], ["N", 0.3333, 0.5, 0.3832], ["N", 0.5, 0.8333, 0.3832], ["N", 0.5, 0.3333, 0.3832], ["N", 0.6667, 0.6667, 0.3832], ["N", 0.8333, 1.0, 0.3832], ["N", 0.6667, 0.1667, 0.3832], ["N", 0.8333, 0.5, 0.3832], ["N", 0.0, 0.8333, 0.3832], ["N", 1.0, 0.3333, 0.3832], ["H", 0.3333, 1.0, 0.3602], ["H", 0.1667, 0.1667, 0.3602], ["H", 0.3333, 0.5, 0.3602], ["H", 0.5, 0.8333, 0.3602], ["H", 0.6667, 0.6667, 0.3602], ["H", 0.6667, 0.1667, 0.3602], ["H", 0.8333, 0.5, 0.3602], ["H", 0.0, 0.8333, 0.3602], ["H", 1.0, 0.3333, 0.3602], ["Ga", 0.9967, 0.4943, 0.0], ["Ga", 0.1623, 0.8263, 0.9997], ["Ga", 0.9979, 0.995, 0.9999], ["Ga", 0.1645, 0.3282, 0.9996], ["Ga", 0.3305, 0.6618, 0.0004], ["Ga", 0.3307, 0.1627, 0.0008], ["Ga", 0.4982, 0.4945, 0.9996], ["Ga", 0.6635, 0.8285, 0.9999], ["Ga", 0.4988, 0.9967, 0.9998], ["Ga", 0.6662, 0.3308, 0.9997], ["Ga", 0.8304, 0.6609, 0.9995], ["Ga", 0.8316, 0.1608, 0.9997], ["N", 0.1635, 0.6606, 0.0144], ["N", 0.3318, 0.996, 0.0143], ["N", 0.1635, 0.1619, 0.0145], ["N", 0.3318, 0.494, 0.0143], ["N", 0.4977, 0.8297, 0.0142], ["N", 0.4994, 0.3295, 0.0142], ["N", 0.6634, 0.6621, 0.0141], ["N", 0.8303, 0.9949, 0.0143], ["N", 0.6663, 0.1638, 0.0139], ["N", 0.8325, 0.4971, 0.0146], ["N", 0.9964, 0.8284, 0.0141], ["N", 0.9978, 0.3273, 0.0143], ["Ga", 0.1662, 0.666, 0.0582], ["Ga", 0.3332, 0.9994, 0.0581], ["Ga", 0.1661, 0.1662, 0.0583], ["Ga", 0.3332, 0.499, 0.0582], ["Ga", 0.4998, 0.833, 0.0582], ["Ga", 0.5002, 0.3331, 0.0582], ["Ga", 0.6663, 0.6661, 0.0581], ["Ga", 0.833, 0.9995, 0.0582], ["Ga", 0.6668, 0.1665, 0.058], ["Ga", 0.8335, 0.5, 0.0583], ["Ga", 0.9995, 0.8327, 0.058], ["Ga", 0.9999, 0.3325, 0.0582], ["N", 0.0, 0.5, 0.0728], ["N", 0.1667, 0.8333, 0.0728], ["N", 0.0, 0.0, 0.0728], ["N", 0.1667, 0.3333, 0.0728], ["N", 0.3333, 0.6667, 0.0728], ["N", 0.3333, 0.1667, 0.0728], ["N", 0.5, 0.5, 0.0728], ["N", 0.6667, 0.8333, 0.0728], ["N", 0.5, 0.0, 0.0728], ["N", 0.6667, 0.3333, 0.0728], ["N", 0.8333, 0.6667, 0.0728], ["N", 0.8333, 0.1667, 0.0728], ["Ga", 0.0, 0.5, 0.1169], ["Ga", 0.1667, 0.8333, 0.1169], ["Ga", 0.0, 0.0, 0.1169], ["Ga", 0.1667, 0.3333, 0.1169], ["Ga", 0.3333, 0.6667, 0.1169], ["Ga", 0.3333, 0.1667, 0.1169], ["Ga", 0.5, 0.5, 0.1169], ["Ga", 0.6667, 0.8333, 0.1169], ["Ga", 0.5, 0.0, 0.1169], ["Ga", 0.6667, 0.3333, 0.1169], ["Ga", 0.8333, 0.6667, 0.1169], ["Ga", 0.8333, 0.1667, 0.1169], ["N", 0.1667, 0.6667, 0.1313], ["N", 0.3333, 1.0, 0.1313], ["N", 0.1667, 0.1667, 0.1313], ["N", 0.3333, 0.5, 0.1313], ["N", 0.5, 0.8333, 0.1313], ["N", 0.5, 0.3333, 0.1313], ["N", 0.6667, 0.6667, 0.1313], ["N", 0.8333, 1.0, 0.1313], ["N", 0.6667, 0.1667, 0.1313], ["N", 0.8333, 0.5, 0.1313], ["N", 0.0, 0.8333, 0.1313], ["N", 1.0, 0.3333, 0.1313], ["Ga", 0.1667, 0.6667, 0.1753], ["Ga", 0.3333, 1.0, 0.1753], ["Ga", 0.1667, 0.1667, 0.1753], ["Ga", 0.3333, 0.5, 0.1753], ["Ga", 0.5, 0.8333, 0.1753], ["Ga", 0.5, 0.3333, 0.1753], ["Ga", 0.6667, 0.6667, 0.1753], ["Ga", 0.8333, 1.0, 0.1753], ["Ga", 0.6667, 0.1667, 0.1753], ["Ga", 0.8333, 0.5, 0.1753], ["Ga", 0.0, 0.8333, 0.1753], ["Ga", 1.0, 0.3333, 0.1753], ["N", 0.0, 0.5, 0.1897], ["N", 0.1667, 0.8333, 0.1897], ["N", 0.0, 0.0, 0.1897], ["N", 0.1667, 0.3333, 0.1897], ["N", 0.3333, 0.6667, 0.1897], ["N", 0.3333, 0.1667, 0.1897], ["N", 0.5, 0.5, 0.1897], ["N", 0.6667, 0.8333, 0.1897], ["N", 0.5, 0.0, 0.1897], ["N", 0.6667, 0.3333, 0.1897], ["N", 0.8333, 0.6667, 0.1897], ["N", 0.8333, 0.1667, 0.1897], ["Ga", 0.0, 0.5, 0.2338], ["Ga", 0.1667, 0.8333, 0.2338], ["Ga", 0.0, 0.0, 0.2338], ["Ga", 0.1667, 0.3333, 0.2338], ["Ga", 0.3333, 0.6667, 0.2338], ["Ga", 0.3333, 0.1667, 0.2338], ["Ga", 0.5, 0.5, 0.2338], ["Ga", 0.6667, 0.8333, 0.2338], ["Ga", 0.5, 0.0, 0.2338], ["Ga", 0.6667, 0.3333, 0.2338], ["Ga", 0.8333, 0.6667, 0.2338], ["Ga", 0.8333, 0.1667, 0.2338], ["N", 0.1667, 0.6667, 0.2482], ["N", 0.3333, 1.0, 0.2482], ["N", 0.1667, 0.1667, 0.2482], ["N", 0.3333, 0.5, 0.2482], ["N", 0.5, 0.8333, 0.2482], ["N", 0.5, 0.3333, 0.2482], ["N", 0.6667, 0.6667, 0.2482], ["N", 0.8333, 1.0, 0.2482], ["N", 0.6667, 0.1667, 0.2482], ["N", 0.8333, 0.5, 0.2482], ["N", 0.0, 0.8333, 0.2482], ["N", 1.0, 0.3333, 0.2482], ["H", 0.3333, 1.0, 0.2711], ["H", 0.1667, 0.1667, 0.2711], ["H", 0.3333, 0.5, 0.2711], ["H", 0.5, 0.8333, 0.2711], ["H", 0.6667, 0.6667, 0.2711], ["H", 0.6667, 0.1667, 0.2711], ["H", 0.8333, 0.5, 0.2711], ["H", 0.0, 0.8333, 0.2711], ["H", 1.0, 0.3333, 0.2711], ["O", 0.5066, 0.5072, 0.6736], ["O", 0.0545, 0.3591, 0.7284], ["O", 0.4942, 0.8075, 0.9071], ["O", 0.8163, 0.8561, 0.782], ["O", 0.9866, 0.8308, 0.7239], ["O", 0.006, 0.2458, 0.7909], ["O", 0.4834, 0.8819, 0.7887], ["O", 0.5398, 0.7401, 0.8472], ["O", 0.1119, 0.9112, 0.8459], ["Sc", 0.0831, 0.7825, 0.8843], ["Sc", 0.1604, 0.5096, 0.9345], ["O", 0.3205, 0.1716, 0.6729], ["Sc", 0.7933, 0.0883, 0.8691], ["O", 0.4353, 0.1505, 0.8472], ["O", 0.8151, 0.9842, 0.9066], ["Sc", 0.6103, 0.262, 0.8789], ["O", 0.3031, 0.9725, 0.7283], ["Sc", 0.1728, 0.3471, 0.8766], ["Sc", 0.3492, 0.3363, 0.7001], ["O", 0.0293, 0.5283, 0.674], ["O", 0.8697, 0.0246, 0.7237], ["O", 0.2792, 0.4444, 0.7858], ["Sc", 0.0012, 0.1505, 0.9329], ["Sc", 0.1418, 0.754, 0.8168], ["Sc", 0.1872, 0.251, 0.803], ["O", 0.3254, 0.159, 0.9591], ["O", 0.683, 0.1464, 0.9017], ["O", 0.0869, 0.0481, 0.7872], ["O", 0.6474, 0.0603, 0.8386], ["Sc", 0.8373, 0.8188, 0.9344], ["O", 0.6811, 0.6867, 0.7238], ["Sc", 0.4189, 0.5592, 0.8238], ["O", 0.1825, 0.6811, 0.7223], ["Sc", 0.305, 0.7951, 0.7607], ["Sc", 0.7197, 0.3662, 0.7561], ["O", 0.8232, 0.9492, 0.8421], ["O", 0.3625, 0.5187, 0.7232], ["O", 0.9963, 0.6158, 0.8474], ["Sc", 0.4603, 0.4855, 0.7617], ["O", 0.1715, 0.1888, 0.904], ["O", 0.5003, 0.4465, 0.8341], ["O", 0.192, 0.2235, 0.846], ["Sc", 0.3484, 0.7039, 0.8742], ["O", 0.5188, 0.3832, 0.7271], ["O", 0.2759, 0.9286, 0.7898], ["Sc", 0.524, 0.3075, 0.8139], ["O", 0.4999, 0.3181, 0.9061], ["O", 0.6849, 0.3457, 0.9584], ["O", 0.9217, 0.2785, 0.8507], ["Sc", 0.8387, 0.8549, 0.6982], ["O", 0.6703, 0.8259, 0.6732], ["Sc", 0.9617, 0.4563, 0.8743], ["O", 0.7901, 0.6987, 0.8387], ["O", 0.8311, 0.5404, 0.7283], ["Sc", 0.8175, 0.555, 0.8201], ["O", 0.8254, 0.1498, 0.9569], ["Sc", 0.3379, 0.313, 0.9323], ["Sc", 0.6466, 0.8523, 0.8067], ["Sc", 0.488, 0.6508, 0.9333], ["O", 0.75, 0.0537, 0.7826], ["O", 0.8509, 0.1844, 0.6721], ["O", 0.4992, 0.9981, 0.9579], ["O", 0.7163, 0.3562, 0.8384], ["Sc", 0.921, 0.0566, 0.7667], ["O", 0.1413, 0.6232, 0.8973], ["Sc", 0.2549, 0.0696, 0.7632], ["O", 0.317, 0.4873, 0.9091], ["O", 0.4966, 0.4823, 0.957], ["O", 0.1895, 0.1647, 0.7252], ["O", 0.6844, 0.2002, 0.7291], ["Sc", 0.0036, 0.1922, 0.6999], ["O", 0.1695, 0.8299, 0.9591], ["Sc", 0.2447, 0.0943, 0.8684], ["O", 0.1601, 0.3168, 0.9574], ["Sc", 0.8297, 0.7005, 0.7581], ["O", 0.9899, 0.4663, 0.9588], ["O", 0.3269, 0.6376, 0.9596], ["O", 0.9608, 0.7245, 0.7937], ["Sc", 0.7262, 0.7695, 0.8712], ["O", 0.3113, 0.822, 0.8461], ["Sc", 0.8222, 0.3147, 0.9355], ["O", 0.1784, 0.3461, 0.6745], ["Sc", 0.32, 0.9877, 0.9411], ["O", 0.3515, 0.6868, 0.6743], ["Sc", 0.0822, 0.4353, 0.7716], ["O", 0.2512, 0.962, 0.8989], ["O", 0.1702, 0.8431, 0.6734], ["Sc", 0.4518, 0.9919, 0.8228], ["O", 0.539, 0.6586, 0.7869], ["Sc", 0.6709, 0.5096, 0.6976], ["O", 0.6756, 0.3537, 0.6717], ["O", 0.6526, 0.6538, 0.9098], ["Sc", 0.599, 0.0348, 0.7571], ["Sc", 0.6689, 0.4886, 0.9305], ["O", 0.4797, 0.8498, 0.7277], ["O", 0.2506, 0.5186, 0.851], ["Sc", 0.1818, 0.5163, 0.6998], ["Sc", 0.0041, 0.668, 0.7013], ["O", 0.9227, 0.7976, 0.8967], ["O", 0.6553, 0.8226, 0.9576], ["O", 0.8091, 0.6523, 0.9582], ["O", 0.8442, 0.6777, 0.6736], ["Sc", 0.1711, 0.0095, 0.6979], ["O", 0.0066, 0.0135, 0.6734], ["O", 0.6771, 0.4934, 0.7822], ["O", 0.9788, 0.9913, 0.9583], ["O", 0.7952, 0.4294, 0.9007], ["O", 0.009, 0.3312, 0.907], ["Sc", 0.6789, 0.1853, 0.6862], ["Sc", 0.9457, 0.8829, 0.8194], ["Sc", 0.5161, 0.7003, 0.7033], ["O", 0.1782, 0.6396, 0.7865], ["O", 0.5055, 0.0138, 0.6714], ["O", 0.593, 0.1824, 0.7866], ["Sc", 0.6381, 0.9761, 0.9315], ["Sc", 0.7995, 0.2307, 0.811], ["O", 0.3663, 0.2572, 0.7828], ["Sc", 0.349, 0.8619, 0.6962], ["O", 0.8807, 0.4033, 0.7835]]}, "definitions": "The barrier for holes is the channel's valence edge less the insulator's, and that for electrons is the insulator's conduction edge less the channel's. By our own rule, the glass's valence edge passes over one filled level for every 20 anions, which in oxides usually puts it 0.2 to 0.7 eV under the highest, and with nitrogen can put it further. Its conduction edge passes over up to as many empty levels that are spread over fewer than ten atoms.", "notes_on_the_results": {"known_limit": "Against 12 measured cases on GaN and SiC, ten of this method's conduction edges were within about 0.8 eV, as often high as low. MgO's was about 3 eV too low, and that of an oxide of Al and Ti 1.5 eV too high. So a change in the barrier for electrons between insulators was no better than predicting none. "}, "run_times": ["r²SCAN and HSE06 on the channel's crystal (4 atoms): 11 s on 16 vCPUs (Intel Xeon).", "melt, quench and vibrations of the glass with PET-MAD, 6 runs (105 atoms): 959 to 2,937 s each on 4 vCPUs (AMD EPYC, Intel Xeon).", "r²SCAN relaxation of the glass in the DFT code, 6 runs (105 atoms): 75 to 466 s each on 16 vCPUs (AMD EPYC, Intel Xeon).", "levels of the glass in the DFT code, once with HSE06 and twice with dielectric-dependent PBE0, 6 runs (105 atoms): 253 to 497 s each on 16 vCPUs (AMD EPYC).", "melt and quench of the insulator on the channel with PET-MAD, 10 runs (287 atoms): 556 to 1,922 s each on 16 vCPUs (AMD EPYC, Intel Xeon).", "r²SCAN relaxation of the stack in the DFT code, 10 runs (377 atoms): 369 to 1,506 s each on 16 vCPUs (AMD EPYC, Intel Xeon)."]}